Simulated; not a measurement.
{"formula": "Y4Mg2C", "space_group": "Cmmm", "property": "electric field gradients and quadrupole couplings", "method": {"name": "r²SCAN", "program": "dft", "known_error": "In our tests on 74 crystals, 83 quadrupole couplings of various elements lay typically 10% from the measured ones, and within 25% four times in five, though small ones can be far off."}, "notes": ["The gradients are for atoms at rest. Vzz is the tensor's principal value of largest size. A coupling is the size of eQVzz/h, for the isotope's tabulated quadrupole moment Q (Stone, IAEA, INDC(NDS)-0833, 2021). A site's number counts its element's sites in the structure's order."], "caution": "Some of these results are doubtful; see the notes after them.", "structure": {"cell": {"a": 4.98, "b": 14.435, "c": 5.033}, "sites": [["Y", "2a", 0, 0, 0], ["Y", "2c", 0.5, 0, 0.5], ["Y", "4i", 0, 0.3342, 0], ["Mg", "4j", 0, 0.1741, 0.5], ["C", "2b", 0.5, 0, 0]], "relaxed_in": "r²SCAN", "starting_structure": "a calculated one from the Open Quantum Materials Database"}, "values": {"sites": {"Y1": {"Vzz_1e21_V_per_m2": -18.9, "asymmetry": 0.02}, "Y2": {"Vzz_1e21_V_per_m2": -20.2, "asymmetry": 0.17}, "Y3": {"Vzz_1e21_V_per_m2": -10.5, "asymmetry": 0.16}, "Mg": {"Vzz_1e21_V_per_m2": -0.77, "asymmetry": 0.18, "Vzz_axis": "along c", "isotope": "25Mg", "quadrupole_coupling_size_MHz": 3.72, "highest_NQR_line_MHz": 1.11}, "C": {"Vzz_1e21_V_per_m2": -0.71, "asymmetry": 0.52}}}, "ground_state": {"method": "r²SCAN", "program": "dft", "energy_above_hull_meV_per_atom": 0, "magnetic_order": "none"}, "notes_on_the_results": {"notes": ["At Y1, Y2, Y3 and C, a coarser mesh of k-points may change the gradient by up to a quarter, or by 0.04 × 10²¹ V/m² where it is small."]}, "run_times": {"this_property": ["r²SCAN single point with electric field gradients, 2 runs (7 atoms): 8 s (972 k-points) and 13 s (2,160 k-points) on 16 vCPUs (AMD EPYC)."]}}